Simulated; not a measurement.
{"series": "N going under NiSi(010)", "what_changes": "the coverage", "about": "These values are gathered from the members' own records, and the series may have further members that aren't given here. A pair of members is compared in the methods that have both. The methods disagree on it if two put it in opposite orders, each by more than any stated margin, and it's otherwise too close to tell if one is within that margin. Signs are counted likewise. A percentage is null where the mean size is within the margin. Agreement between methods doesn't show that they're right.", "quantities": [{"quantity": "the shallow state's energy over that on the face, in eV", "methods_and_checks": ["Plane-wave PAW DFT in VASP 6.6.1, with its usual datasets at 450 eV. rev-vdW-DF2 made the structures, from the proposals of the learned potential PET-MAD. RPBE, BEEF-vdW and r²SCAN+rVV10 are single points on those, with all lengths scaled to each one's own lattice. The face is an ideal one, in a small cell with no other defect, and energies are electronic unless they say otherwise. The shallow zone is the first 2 to 3 Å under the face, and the deep one the next as many. The values are for one atom going under, while any others stay on the face. Our check against measurements, mostly quoted ones, had only lone atoms in pure metals, with no halogen and only two on a lattice site. It added the interstitials' zero-point energies. For the deepest H's energy against the enthalpy of solution in the bulk, in 14 cases (H), rev-vdW-DF2 was off by a mean 0.11 eV (24% of their mean size), and by 21% in the changes between them, which met our mark. The first figure is 42% in RPBE, 52% in BEEF-vdW and 23% in r²SCAN+rVV10. For the face's state against the deepest, beside the enthalpy of segregation, in 15 cases (C, S, Si and H), rev-vdW-DF2 was off by a mean 0.29 eV (23% of their mean size), and by 56% in the changes between them, which missed our mark. The first figure is 25% in RPBE, 25% in BEEF-vdW and 30% in r²SCAN+rVV10. Those on a lattice site were off by 0.70 eV (50%) and 0.75 eV (79%), against measurements that we had marked beforehand as weak. For the barriers against measured ones, most of which are of diffusion in the bulk and were set beside the inner hop's, in 15 cases (C, H, N and O), rev-vdW-DF2 was off by a mean 0.24 eV (18% of their mean size), and by 34% in the changes between them, which missed our mark. The first figure is 17% in RPBE, 19% in BEEF-vdW and 19% in r²SCAN+rVV10."], "members": [{"member": "1.7 on each nm²", "note": "The shallow state has one of the film's atoms 1.5 Å off its site, so its energy includes that rearrangement. The shallow state isn't the lowest that was found. A structure with one of the film's atoms moved by over 1.5 Å lies 0.12 eV lower, in rev-vdW-DF2 on the structures' mesh, and such structures weren't sought for themselves. The deep state may be a magnet, as its test with spin gave no usable energy. The top before the shallow state has a whole plane of the film shifted sideways by 0.3 Å, so its energy may depend on the slab's size.", "rev-vdW-DF2": 2.16, "RPBE": 2.07, "BEEF-vdW": 2.04, "r²SCAN+rVV10": 2.29}, {"member": "5.2 on each nm²", "rev-vdW-DF2": 2.23, "RPBE": 2.21, "BEEF-vdW": 2.26, "r²SCAN+rVV10": 2.46}, {"member": "10.4 on each nm²", "note": "The shallow state has one of the film's atoms 1.3 Å off its site, so its energy includes that rearrangement. The shallow state isn't the lowest that was found. A structure with one of the film's atoms moved by over 1.5 Å lies 0.08 eV lower, in rev-vdW-DF2 on the structures' mesh, and such structures weren't sought for themselves. The top before the shallow state may be too high, as another route couldn't be settled in DFT. Its proposed saddle didn't converge. The top before the shallow state has a minimum on its inner side that lies 0.08 eV under that side's state, so the barrier from there is that much higher. The top before the deep state has a whole plane of the film shifted sideways by 0.3 Å, so its energy may depend on the slab's size.", "rev-vdW-DF2": 0.65, "RPBE": 0.97, "BEEF-vdW": 0.83, "r²SCAN+rVV10": 0.81}], "agreement": {"margin": 0.05, "all methods": {"on_each_member's_sign": {"agree": 3, "disagree": 0}, "on_each_pair's_order": {"agree": 3, "disagree": 0}}, "RPBE against rev-vdW-DF2": {"on_each_member's_sign": {"agree": 3, "disagree": 0}, "on_each_pair's_order": {"agree": 3, "disagree": 0}, "mean_difference": 0.07, "mean_absolute_difference_as_percent_of_the_mean_size": 8.5, "mean_absolute_difference_in_changes_between_members_as_percent_of_their_mean_size": 25.9}, "BEEF-vdW against rev-vdW-DF2": {"on_each_member's_sign": {"agree": 3, "disagree": 0}, "on_each_pair's_order": {"agree": 3, "disagree": 0}, "mean_difference": 0.03, "mean_absolute_difference_as_percent_of_the_mean_size": 6.5, "mean_absolute_difference_in_changes_between_members_as_percent_of_their_mean_size": 19.0}, "r²SCAN+rVV10 against rev-vdW-DF2": {"on_each_member's_sign": {"agree": 3, "disagree": 0}, "on_each_pair's_order": {"agree": 3, "disagree": 0}, "mean_difference": 0.173, "mean_absolute_difference_as_percent_of_the_mean_size": 10.3, "mean_absolute_difference_in_changes_between_members_as_percent_of_their_mean_size": 6.3}}}, {"quantity": "the deep state's energy over that on the face, in eV", "methods_and_checks": ["Plane-wave PAW DFT in VASP 6.6.1, with its usual datasets at 450 eV. rev-vdW-DF2 made the structures, from the proposals of the learned potential PET-MAD. RPBE, BEEF-vdW and r²SCAN+rVV10 are single points on those, with all lengths scaled to each one's own lattice. The face is an ideal one, in a small cell with no other defect, and energies are electronic unless they say otherwise. The shallow zone is the first 2 to 3 Å under the face, and the deep one the next as many. The values are for one atom going under, while any others stay on the face. Our check against measurements, mostly quoted ones, had only lone atoms in pure metals, with no halogen and only two on a lattice site. It added the interstitials' zero-point energies. For the deepest H's energy against the enthalpy of solution in the bulk, in 14 cases (H), rev-vdW-DF2 was off by a mean 0.11 eV (24% of their mean size), and by 21% in the changes between them, which met our mark. The first figure is 42% in RPBE, 52% in BEEF-vdW and 23% in r²SCAN+rVV10. For the face's state against the deepest, beside the enthalpy of segregation, in 15 cases (C, S, Si and H), rev-vdW-DF2 was off by a mean 0.29 eV (23% of their mean size), and by 56% in the changes between them, which missed our mark. The first figure is 25% in RPBE, 25% in BEEF-vdW and 30% in r²SCAN+rVV10. Those on a lattice site were off by 0.70 eV (50%) and 0.75 eV (79%), against measurements that we had marked beforehand as weak. For the barriers against measured ones, most of which are of diffusion in the bulk and were set beside the inner hop's, in 15 cases (C, H, N and O), rev-vdW-DF2 was off by a mean 0.24 eV (18% of their mean size), and by 34% in the changes between them, which missed our mark. The first figure is 17% in RPBE, 19% in BEEF-vdW and 19% in r²SCAN+rVV10."], "members": [{"member": "1.7 on each nm²", "note": "The shallow state has one of the film's atoms 1.5 Å off its site, so its energy includes that rearrangement. The shallow state isn't the lowest that was found. A structure with one of the film's atoms moved by over 1.5 Å lies 0.12 eV lower, in rev-vdW-DF2 on the structures' mesh, and such structures weren't sought for themselves. The deep state may be a magnet, as its test with spin gave no usable energy. The top before the shallow state has a whole plane of the film shifted sideways by 0.3 Å, so its energy may depend on the slab's size.", "rev-vdW-DF2": 2.58, "RPBE": 2.67, "BEEF-vdW": 2.69, "r²SCAN+rVV10": 2.77}, {"member": "5.2 on each nm²", "rev-vdW-DF2": 2.52, "RPBE": 2.59, "BEEF-vdW": 2.63, "r²SCAN+rVV10": 2.77}, {"member": "10.4 on each nm²", "note": "The shallow state has one of the film's atoms 1.3 Å off its site, so its energy includes that rearrangement. The shallow state isn't the lowest that was found. A structure with one of the film's atoms moved by over 1.5 Å lies 0.08 eV lower, in rev-vdW-DF2 on the structures' mesh, and such structures weren't sought for themselves. The top before the shallow state may be too high, as another route couldn't be settled in DFT. Its proposed saddle didn't converge. The top before the shallow state has a minimum on its inner side that lies 0.08 eV under that side's state, so the barrier from there is that much higher. The top before the deep state has a whole plane of the film shifted sideways by 0.3 Å, so its energy may depend on the slab's size.", "rev-vdW-DF2": 1.36, "RPBE": 1.65, "BEEF-vdW": 1.62, "r²SCAN+rVV10": 1.54}], "agreement": {"margin": 0.05, "all methods": {"on_each_member's_sign": {"agree": 3, "disagree": 0}, "on_each_pair's_order": {"agree": 2, "disagree": 0, "too_close_to_tell": 1}}, "RPBE against rev-vdW-DF2": {"on_each_member's_sign": {"agree": 3, "disagree": 0}, "on_each_pair's_order": {"agree": 3, "disagree": 0}, "mean_difference": 0.15, "mean_absolute_difference_as_percent_of_the_mean_size": 7.0, "mean_absolute_difference_in_changes_between_members_as_percent_of_their_mean_size": 18.0}, "BEEF-vdW against rev-vdW-DF2": {"on_each_member's_sign": {"agree": 3, "disagree": 0}, "on_each_pair's_order": {"agree": 3, "disagree": 0}, "mean_difference": 0.16, "mean_absolute_difference_as_percent_of_the_mean_size": 7.4, "mean_absolute_difference_in_changes_between_members_as_percent_of_their_mean_size": 12.3}, "r²SCAN+rVV10 against rev-vdW-DF2": {"on_each_member's_sign": {"agree": 3, "disagree": 0}, "on_each_pair's_order": {"agree": 2, "disagree": 0, "too_close_to_tell": 1}, "mean_difference": 0.207, "mean_absolute_difference_as_percent_of_the_mean_size": 9.6, "mean_absolute_difference_in_changes_between_members_as_percent_of_their_mean_size": 5.7}}}, {"quantity": "the barrier from the face to the shallow state, in eV", "methods_and_checks": ["Plane-wave PAW DFT in VASP 6.6.1, with its usual datasets at 450 eV. rev-vdW-DF2 made the structures, from the proposals of the learned potential PET-MAD. RPBE, BEEF-vdW and r²SCAN+rVV10 are single points on those, with all lengths scaled to each one's own lattice. The face is an ideal one, in a small cell with no other defect, and energies are electronic unless they say otherwise. The shallow zone is the first 2 to 3 Å under the face, and the deep one the next as many. The values are for one atom going under, while any others stay on the face. Our check against measurements, mostly quoted ones, had only lone atoms in pure metals, with no halogen and only two on a lattice site. It added the interstitials' zero-point energies. For the deepest H's energy against the enthalpy of solution in the bulk, in 14 cases (H), rev-vdW-DF2 was off by a mean 0.11 eV (24% of their mean size), and by 21% in the changes between them, which met our mark. The first figure is 42% in RPBE, 52% in BEEF-vdW and 23% in r²SCAN+rVV10. For the face's state against the deepest, beside the enthalpy of segregation, in 15 cases (C, S, Si and H), rev-vdW-DF2 was off by a mean 0.29 eV (23% of their mean size), and by 56% in the changes between them, which missed our mark. The first figure is 25% in RPBE, 25% in BEEF-vdW and 30% in r²SCAN+rVV10. Those on a lattice site were off by 0.70 eV (50%) and 0.75 eV (79%), against measurements that we had marked beforehand as weak. For the barriers against measured ones, most of which are of diffusion in the bulk and were set beside the inner hop's, in 15 cases (C, H, N and O), rev-vdW-DF2 was off by a mean 0.24 eV (18% of their mean size), and by 34% in the changes between them, which missed our mark. The first figure is 17% in RPBE, 19% in BEEF-vdW and 19% in r²SCAN+rVV10."], "members": [{"member": "1.7 on each nm²", "note": "The shallow state has one of the film's atoms 1.5 Å off its site, so its energy includes that rearrangement. The shallow state isn't the lowest that was found. A structure with one of the film's atoms moved by over 1.5 Å lies 0.12 eV lower, in rev-vdW-DF2 on the structures' mesh, and such structures weren't sought for themselves. The deep state may be a magnet, as its test with spin gave no usable energy. The top before the shallow state has a whole plane of the film shifted sideways by 0.3 Å, so its energy may depend on the slab's size.", "rev-vdW-DF2": 2.21, "RPBE": 2.14, "BEEF-vdW": 2.12, "r²SCAN+rVV10": 2.4}, {"member": "5.2 on each nm²", "rev-vdW-DF2": 2.42, "RPBE": 2.38, "BEEF-vdW": 2.44, "r²SCAN+rVV10": 2.66}, {"member": "10.4 on each nm²", "note": "The shallow state has one of the film's atoms 1.3 Å off its site, so its energy includes that rearrangement. The shallow state isn't the lowest that was found. A structure with one of the film's atoms moved by over 1.5 Å lies 0.08 eV lower, in rev-vdW-DF2 on the structures' mesh, and such structures weren't sought for themselves. The top before the shallow state may be too high, as another route couldn't be settled in DFT. Its proposed saddle didn't converge. The top before the shallow state has a minimum on its inner side that lies 0.08 eV under that side's state, so the barrier from there is that much higher. The top before the deep state has a whole plane of the film shifted sideways by 0.3 Å, so its energy may depend on the slab's size.", "rev-vdW-DF2": 1.47, "RPBE": 1.54, "BEEF-vdW": 1.47, "r²SCAN+rVV10": 1.72}], "agreement": {"margin": 0.05, "all methods": {"on_each_member's_sign": {"agree": 3, "disagree": 0}, "on_each_pair's_order": {"agree": 3, "disagree": 0}}, "RPBE against rev-vdW-DF2": {"on_each_member's_sign": {"agree": 3, "disagree": 0}, "on_each_pair's_order": {"agree": 3, "disagree": 0}, "mean_difference": -0.0133, "mean_absolute_difference_as_percent_of_the_mean_size": 3.0, "mean_absolute_difference_in_changes_between_members_as_percent_of_their_mean_size": 14.7}, "BEEF-vdW against rev-vdW-DF2": {"on_each_member's_sign": {"agree": 3, "disagree": 0}, "on_each_pair's_order": {"agree": 3, "disagree": 0}, "mean_difference": -0.0233, "mean_absolute_difference_as_percent_of_the_mean_size": 1.8, "mean_absolute_difference_in_changes_between_members_as_percent_of_their_mean_size": 11.6}, "r²SCAN+rVV10 against rev-vdW-DF2": {"on_each_member's_sign": {"agree": 3, "disagree": 0}, "on_each_pair's_order": {"agree": 3, "disagree": 0}, "mean_difference": 0.227, "mean_absolute_difference_as_percent_of_the_mean_size": 11.1, "mean_absolute_difference_in_changes_between_members_as_percent_of_their_mean_size": 6.3}}}]}